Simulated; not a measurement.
{"formula": "Mn3VI8", "space_group": "R-3m", "property": "Bader charges", "method": {"name": "r²SCAN+U+rVV10 (U = 1.7 eV on Mn and 1 eV on V), with Bader's analysis of the density", "program": "our DFT code", "known_error": "In our tests on over 100 crystals, our DFT code's and VASP's mean charges of an element differed by 0.01 e in the median, and by about 0.3 e at most, in perchlorates, where our DFT code's match a calculation with all the electrons."}, "notes": ["A Bader charge is not an oxidation state: in a salt it's usually smaller, and in an alloy it also counts how the atoms share the space.", "Our own script averages the atoms' charges, and gives any maximum of the density on a bond between two like atoms of a non-metal or metalloid to those atoms.", "The values leave out spin–orbit coupling.", "The remaining notes are on the crystal's structure and ground state.", "In our tests on five chlorides and bromides, the gap in r²SCAN with a U was up to 1.5 eV too narrow.", "With spin–orbit coupling a gap in r²SCAN+U+rVV10 is usually too narrow, so it needn't be nearer the real one than the gap without.", "r²SCAN+U+rVV10 can choose the wrong magnetic order, or give one to a crystal that really has none."], "caution": "The crystal's structure or ground state is in some doubt; see the notes after the results.", "structure": {"cell": {"a": 8.266, "c": 20.533}, "sites": [["Mn", "9d", 0.5, 0, 0.5], ["V", "3b", 0, 0, 0.5], ["I", "6c", 0, 0, 0.2482], ["I", "18h", 0.1645, 0.8355, 0.5802]], "relaxed_in": "r²SCAN+U+rVV10 (U = 1.7 eV on Mn and 1 eV on V)", "starting_structure": "a guess, made by putting other elements into another crystal's structure, and relaxing or resizing it with learned potentials"}, "values": {"mean_charges_e": {"Mn": 1.21, "V": 1.23, "I": -0.61}, "mean_basin_volumes_Å3": {"Mn": 13.5, "V": 13.4, "I": 43.8}}, "ground_state": {"method": "r²SCAN+U+rVV10", "program": "our DFT code", "energy_above_hull_meV_per_atom": 0, "magnetic_order": "antiferromagnetic"}, "notes_on_the_results": {"notes": ["The remaining notes are on the crystal's structure and ground state.", "The ground state's band edges weren't searched for again with spin–orbit coupling, so its gap with that may be too wide."]}, "run_times": {"this_property": ["Our DFT code, r²SCAN+U+rVV10 single point with Bader charges (24 atoms, 49 k-points, spin-polarised): 65 s on 16 vCPUs (Intel Xeon)."]}}